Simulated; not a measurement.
{"formula": "MoSe2", "space_group": "R3m", "property": "Raman spectrum", "method": {"name": "harmonic modes at Γ, from force constants by displacements in r²SCAN+rVV10, and Born charges and Raman tensors by perturbation theory in r²SCAN, with Placzek's formula for a powder's areas at 532 nm and 300 K, off resonance", "program": "The DFT code, with our own scripts for the modes, their symmetries and their areas", "known_error": "In our tests on 40 insulators, half of 110 measured Raman lines were met within 1.4%, and nine in ten within 7%; the line of largest area was the one that is measured strongest in 8 of 10 crystals (whose spectra we took from memory), and no efficiency was set against a measured one."}, "notes": ["Strongest means of largest area. Widths aren't calculated, and a narrow line may stand taller.", "Polar modes are given at their transverse frequencies, with only the Raman area that is scattered near those. Their longitudinal and oblique waves scatter at other frequencies, and are left out of the lines, the total and the shares.", "Stability away from Γ wasn't calculated."], "caution": "Some of these results are doubtful; see the notes after them.", "structure": {"cell": {"a": 3.308, "c": 19.604}, "sites": [["Mo", "3a", 0, 0, 0], ["Se", "3a", 0, 0, 0.2489], ["Se", "3a", 0, 0, 0.4178]], "relaxed_in": "r²SCAN+rVV10", "starting_structure": "a calculated one from the Open Quantum Materials Database"}, "values": {"lines_allowed_by_symmetry": 4, "strongest_line_cm-1": 248, "strongest_line_percent_of_area": 79, "strongest_line_efficiency_1e-9_per_cm_per_sr": 4100, "total_efficiency_1e-9_per_cm_per_sr": 5100, "lines": [{"frequency_cm-1": 170, "symmetry": "E", "area_percent_of_strongest": 3, "kinetic_energy_and_motion": "Se 100%"}, {"frequency_cm-1": 248, "symmetry": "A1", "area_percent_of_strongest": 100, "kinetic_energy_and_motion": "Se 100%"}, {"frequency_cm-1": 287, "symmetry": "E", "area_percent_of_strongest": 23, "kinetic_energy_and_motion": "Mo 62%, Se 38%; stretches Mo–Se"}, {"frequency_cm-1": 352, "symmetry": "A1", "area_percent_of_strongest": "<1", "kinetic_energy_and_motion": "Mo 62%, Se 38%; stretches Mo–Se"}], "optical_modes_by_where_symmetry_allows_them": {"Raman and infrared": "2A1 + 2E"}, "mean_electronic_permittivity": 13.0}, "measured": ["Measured on MoSe2 (2H, P63/mmc): electronic permittivity 17.1 (in the basal plane, infrared reflectivity)."], "ground_state": {"method": "r²SCAN+rVV10", "program": "dft", "energy_above_hull_meV_per_atom": 0, "magnetic_order": "none"}, "notes_on_the_results": {"notes": ["With a least direct gap of only 1.55 eV in r²SCAN+rVV10, the Raman strengths are rough, and in our test a gap of 1.2 eV gave ZnO the wrong strongest line. They grow fast as a gap narrows, so any error in the gap shows in them, and a laser of 2.33 eV that is near the real gap, or above it, gives other strengths, by resonance.", "The remaining notes are on the crystal's structure and ground state.", "At its size, the gap in r²SCAN+rVV10 is typically 20 to 40% too narrow, by our tests, and can be under half the real one."]}, "run_times": {"this_property": ["r²SCAN+rVV10 finite-difference Γ-point phonons with their ground state (3 atoms, 256 k-points): 60 s on 4 vCPUs (AMD EPYC).", "r²SCAN DFPT permittivity and Born charges with their ground state (3 atoms, 256 k-points, 256-point k-mesh for the field's response in a reduced basis): 84 s on 4 vCPUs (AMD EPYC).", "r²SCAN DFPT Raman tensors and χ⁽²⁾ with their ground state (3 atoms, 7×7×7 k-mesh, 12×12×12 k-mesh for the field's response in a reduced basis): 12 min on 16 vCPUs (Intel Xeon).", "Together these used 3.5 vCPU-hours."]}}